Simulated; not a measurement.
{"formula": "PdCrO2", "space_group": "R-3m", "property": "relaxed structure and ground state", "method": {"name": "r²SCAN+U (U = 1 eV on Cr)", "program": "dft", "in_general": "The crystal is relaxed with density functional theory in a plane-wave PAW code, using r²SCAN+U, with spin. That is r²SCAN, a meta-GGA functional, with Dudarev's U of 1.4 eV on Ti, 1 eV on V, 1 eV on Cr, 1.7 eV on Mn, 2.5 eV on Fe, 2.3 eV on Co, 2.4 eV on Ni, 2.7 eV on Mo and 3 eV on W. DFT starts from a learned potential's guess (PET-MAD or PET-OMat) where that lies near the starting structure, and from the starting structure too where the guess goes far. A few collinear magnetic orders are tried wherever a moment survives, and the relaxation keeps the starting symmetry unless such an order, or an order of the orbitals, lowers it. All this is at 0 K, for perfectly ordered crystals, without zero-point energy, spin–orbit coupling or long-range dispersion forces. Each U acts on the metal's d orbitals, made orthogonal to its neighbours' orbitals. Shinagawa et al. fitted the values to oxides' enthalpies and cathodes' voltages (2026, arXiv:2611.35542), and we refitted V's and Fe's to measured enthalpies, since theirs act on other orbitals and are too strong on these. With a U the d electrons can settle in several states. So where a magnetic ion's electrons have a choice of orbitals, or a magnet has little or no gap, the DFT code searches for the lowest state within the cell. Where its orbitals have less symmetry than the crystal, the atoms are free to follow. Bonding puts some charge into orbitals that are formally empty, most often under 0.4 of an electron for each orbital and spin, but up to about 0.75 in those that point at the anions around trivalent or tetravalent Mn or Ni. So a d shell's printed occupations add up to more than its ion's count, by about 0.3 for a divalent ion in an oxide, 1 for a trivalent one, 2 for a tetravalent one, and 2 to 4.5 where it is formally empty.", "caveats": ["The reference energies of O₂, F₂, Cl₂ and each metal with a U, and most values of U, were fitted to measured formation enthalpies, which may have included this crystal's."]}, "caution": "Some of these results are doubtful; see the notes after them.", "values": {"volume_Å3_per_atom": 11.24, "density_g_per_cm3": 7.04, "formation_energy_eV_per_atom": -1.67, "band_gap_eV": 0.0, "magnetic_order": "antiferromagnetic", "net_spin_moment_μB_per_formula_unit": 0.0, "largest_atomic_spin_moment_μB": 2.39}, "structure": {"cell": {"a": 2.929, "c": 18.145}, "sites": [["Pd", "3a", 0, 0, 0], ["Cr", "3b", 0, 0, 0.5], ["O", "6c", 0, 0, 0.1106]], "relaxed_in": "r²SCAN+U (U = 1 eV on Cr)", "starting_structure": "a calculated one from the Materials Project", "before_relaxation": {"space_group": "R-3m", "cell": {"a": 2.944, "c": 18.058}, "sites": [["Pd", "3a", 0, 0, 0], ["Cr", "3b", 0, 0, 0.5], ["O", "6c", 0, 0, 0.1113]]}}, "notes_on_the_results": {"notes": ["Relaxed PdCrO₂: space group R-3m, 4 atoms in the primitive cell, 11.24 Å³ per atom, 7.04 g/cm³", "Neighbours: Pd has 2 O at 2.01 Å (180° apart) and 6 Pd at 2.93 Å. Cr has 6 O at 1.97 Å [CrO₆ octahedron, angles 84 to 96°]. O has 3 Cr at 1.97 Å and 1 Pd at 2.01 Å. The shortest Cr–Cr distance is 2.93 Å and Pd–Cr 3.46 Å.", "Formation energy: −1.670 eV per atom, from fcc Pd (space group Fm-3m, ferromagnetic in r²SCAN, unlike the real metal; the moments lower it by about 10 meV per atom), Cr's fitted energy and O₂'s fitted energy.", "Magnetism: antiferromagnetic, with no net moment. Spins are opposed in 2/3 of the Cr–Cr pairs at 2.93 Å. The spins form (110) layers 1.5 Å apart, two up and two down. The moments within atomic spheres, whose radii are about 0.4 of each atom's shortest bond and so grow with it, are Cr ±2.39 μB.", "This is the lowest state found from 11 collinear starts. On the structure relaxed from parallel spins, rougher runs with fewer k-points give the states these energies in meV per Cr, by the share of Cr–Cr pairs that are opposed: this order (2/3 at 2.95 Å, 1/3 at 5.11 Å and 1/3 at 6.25 Å), −13.9; 2/3 at 2.95 Å, 1/3 at 5.11 Å and 2/3 at 6.25 Å, −13.4; 1/3 at 2.95 Å, 2/3 at 5.11 Å and 1/6 at 6.25 Å, −7.9; 2/3 at 2.95 Å, 2/3 at 5.11 Å and 1/3 at 6.25 Å, −6.5; parallel, 0. With each relaxed and with the full k-points, this state lies 21 meV per Cr below parallel spins. The list leaves out further states, from −3.9 up.", "By our own fit to the orders' energies, the Cr–Cr pairs at 2.95 Å favour opposed spins, yet this order has 1/3 of them parallel. So a non-collinear order, which this search leaves out, is likely to be lower on the undistorted crystal, although this order's distortion can make up for that.", "This order strains the crystal by up to 0.4% and shifts atoms by up to 0.02 Å, which is averaged out in the structure above.", "Occupations of the d shells' natural orbitals, out of 1 for each spin, with U = 1 eV on Cr: Cr, majority 0.98, 0.97 × 2, 0.32 × 2 and minority 0.25 × 2, 0.10 × 2, 0.08.", "These electrons may settle in several states, and this is the lowest that a search found in this cell.", "Band gap (r²SCAN+U): none, so it is a metal. Its electrons could fill whole bands, but these overlap the next by at least 0.87 eV. The density of states at the Fermi level, averaged over about 0.1 eV, is 0.13 per eV per atom."]}, "run_times": {"this_calculation": ["r²SCAN+U single point, 12 runs: from 4 s (4 atoms, 400 k-points, light settings) to 9 s (4 atoms, 1,600 k-points, spin-polarised, light settings) on 4 vCPUs (AMD EPYC), summing to 75 s.", "r²SCAN+U single point, 8 runs (16 atoms, spin-polarised): from 5 s (100 k-points, light settings) to 93 s (1,568 k-points) on 16 vCPUs, summing to 3.8 min.", "r²SCAN+U search for the lowest filling of the orbitals, 2 runs (spin-polarised, light settings): 3 s (4 atoms, 50 k-points) and 6 s (16 atoms, 20 k-points) on 4 vCPUs (AMD EPYC).", "r²SCAN+U relaxation (4 atoms, 1,024 k-points, spin-polarised, 6 steps): 16 s on 4 vCPUs (AMD EPYC).", "r²SCAN+U relaxation, 4 runs (spin-polarised): from 18 s (4 atoms, 6,272 k-points, 5 steps) to 72 s (16 atoms, 216 k-points, 5 steps) on 16 vCPUs, summing to 2.2 min.", "r²SCAN+U single point with band energies (16 atoms, 1,568 k-points, bands at 344 k-points, spin-polarised): 76 s on 16 vCPUs (AMD EPYC).", "Together these used 2.1 vCPU-hours."]}}